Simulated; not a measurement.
{"formula": "Au6In2Ga", "space_group": "P-3m1", "property": "orbital make-up of the electronic states", "method": {"name": "r²SCAN, with Löwdin's projections of the states", "program": "our DFT code", "known_error": "In our tests on 61 crystals, our DFT code and VASP agreed within 0.05 eV on a centre and 1 point on a share nine times in ten, but another choice of orbitals often changes a share by 10 to 60% of itself, and typically moves a centre by 0.1 eV, or by 0.3 for an early metal's d and 0.7 for a metal's p."}, "notes": ["Our DFT code projects the states on free atoms' orbitals, made orthogonal by Löwdin's method, and our own script averages over energy, so counts and shares are approximate.", "A shell's centre is the mean energy of the middle 80% of its filled states, over all its element's atoms, and its marks are the means around their 10% and 90% points. Its count includes its share of the bonds, so a formally empty shell has one too.", "Energies are from the Fermi level, and states are counted down to −12 eV, or −17 for In 5s, In 5p, Ga 4s and Ga 4p. A shell may have gaps between its marks, so its centre is a mean and needn't be a level. Weight in a distant band can pull a mark far out, and the centre too.", "Densities of states are of both spins, and are converged to about 5%, except beside narrow peaks and in dips. Those at the Fermi level are averaged over about 0.1 eV, so beside a steep edge they take in its tail.", "The rest of the states lies in shells that aren't named, such as most elements' outer s, or in no orbital, as between the atoms. Most metals' empty p shells aren't projected on, so their neighbours' counts and shares take in part of that weight.", "These states are calculated without spin–orbit coupling, which would split Au 5d and In 5p."], "values": {"filled_shells": {"Au 5d": {"electrons_per_atom": 9.7, "centre_eV": -4.79, "lower_mark_eV": -6.5, "upper_mark_eV": -3.3}, "In 5s": {"electrons_per_atom": 1.4, "centre_eV": -5.71, "lower_mark_eV": -8.6, "upper_mark_eV": -1.4}, "In 5p": {"electrons_per_atom": 2.2, "centre_eV": -3.74, "lower_mark_eV": -7.4, "upper_mark_eV": -0.5}, "Ga 4s": {"electrons_per_atom": 1.4, "centre_eV": -6.7, "lower_mark_eV": -9.4, "upper_mark_eV": -1.2}, "Ga 4p": {"electrons_per_atom": 2.1, "centre_eV": -4.28, "lower_mark_eV": -7.6, "upper_mark_eV": -0.6}}, "states_at_the_fermi_level_per_eV_per_atom": 0.33, "mean_states_per_eV_per_atom_in_ranges_from_the_fermi_level": {"−1.5 to 0 eV": 0.3, "−0.3 to 0 eV": 0.36, "0 to 0.3 eV": 0.32, "0 to 1.5 eV": 0.32}, "shares_at_the_fermi_level_percent": {"In 5p": 32, "Au 5d": 20, "Ga 4p": 14, "In 5s": 5, "Ga 4s": 3, "the rest": 26}, "states_at_the_fermi_level_per_eV_per_atom_of_its_element": {"Au 5d": 0.098, "In 5s": 0.068, "In 5p": 0.48, "Ga 4s": 0.1, "Ga 4p": 0.43}}, "structure": {"cell": {"a": 5.677, "c": 6.831}, "sites": [["Au", "6i", 0.1688, 0.8312, 0.2909], ["In", "2d", "1/3", "2/3", 0.687], ["Ga", "1a", 0, 0, 0]], "relaxed_in": "r²SCAN", "starting_structure": "a calculated one from the Alexandria database"}, "ground_state": {"method": "r²SCAN", "program": "our DFT code", "energy_above_hull_meV_per_atom": 75, "magnetic_order": "none"}, "notes_on_the_results": {"notes": ["Within 1.5 eV of the Fermi level the density of states, per eV and atom and averaged over about 0.1 eV, is highest (0.48) at +1.35 eV. Within 1.5 eV of the Fermi level it is lowest (0.20) at −0.55 eV."]}, "run_times": {"this_property": ["Our DFT code, r²SCAN single point with density of states (9 atoms, 245 k-points, 1,960-point k-mesh for the density of states): 22 s on 16 vCPUs (AMD EPYC)."]}}